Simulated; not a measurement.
{"formula": "BaNd2CuO5", "space_group": "P4/mbm", "property": "the electronic and static permittivities, Born charges and optical vibrations at Γ", "method": {"name": "the dielectric response, starting from the crystal as relaxed in r²SCANh", "program": "our DFT code", "run_in": "r²SCAN, with HSE06's ε∞", "as_run": ["A magnet's response isn't set up here in r²SCANh, so the crystal was relaxed again in r²SCAN. Its cell is then 0.5% larger, and its gap on the k-mesh is 1.55 eV."], "in_general": "Perturbation theory gives the electronic permittivity and, except in most magnets, the Born charges. Where it can't take the ground state's functional, another stands in. Harmonic vibrations give the ions' part. Against measurements, r²SCAN's electronic permittivity was typically 5% off (HSE06's 2%), at worst 31% high or 66% low, and the top frequency 3%. Across 120 crystals, r²SCAN's static permittivity was typically 4% off below 20, and 21% above. Our DFT code gives the electrons' response and force constants. A repeat uses VASP. Our own scripts take slopes where runs give only forces or Berry phases, impose symmetry and sum rules, find the modes, and apply Gonze and Lee's formulas.", "caveats": ["Our DFT code calculated the vibrations at Γ and the Born charges in r²SCAN, from the forces and the Berry phases with atoms moved, for the relaxed crystal, in its magnetic order. Perturbation theory here doesn't take that functional with spin, so the electronic permittivity is HSE06's, on the same structure. In our tests HSE06's electronic permittivity was 5% below the measured one in MnO, and 7 to 25% below PBEsol+U's in four oxides.", "Our PAW files hold the 4f electrons of Nd in the core, as those of a trivalent ion, so its 4f moments and levels are left out unless a method treats that shell by name."]}, "notes": ["A magnet's response isn't set up here in r²SCANh, so the crystal was relaxed again in r²SCAN. Its cell is then 0.5% larger, and its gap on the k-mesh is 1.55 eV.", "Our DFT code calculated the vibrations at Γ and the Born charges in r²SCAN, from the forces and the Berry phases with atoms moved, for the relaxed crystal, in its magnetic order. Perturbation theory here doesn't take that functional with spin, so the electronic permittivity is HSE06's, on the same structure. In our tests HSE06's electronic permittivity was 5% below the measured one in MnO, and 7 to 25% below PBEsol+U's in four oxides."], "structure": {"cell": {"a": 6.708, "c": 5.814}, "sites": [["Ba", "2a", 0, 0, 0], ["Nd", "4h", 0.1724, 0.6724, 0.5], ["Cu", "2d", 0, 0.5, 0], ["O", "2b", 0, 0, 0.5], ["O", "8k", 0.3612, 0.8612, 0.2411]], "relaxed_in": "r²SCANh", "starting_structure": "a measured one from the Crystallography Open Database"}, "values": {"electronic_permittivity": "4.44 (in HSE06, on the structure from r²SCAN)", "static_permittivity": 20.6, "refractive_index": "2.106 (in HSE06, on the structure from r²SCAN)", "birefringence": "0.024 (in HSE06, on the structure from r²SCAN)", "lowest_optical_vibration_at_Γ_in_cm⁻¹": "87 (in r²SCAN)", "highest_vibration_at_Γ_without_the_longitudinal_shift_in_cm⁻¹": "650 (in r²SCAN)", "highest_vibration_at_Γ_with_the_longitudinal_shift_in_cm⁻¹": 652}, "notes_on_the_results": {"notes": ["Electronic permittivity ε∞, with the ions held: 4.40 in the plane of a and b and 4.50 along c, with a mean of 4.44. Well below the gap and above the vibrations, the mean gives a refractive index of 2.106, and the birefringence is 0.024, with the higher index for a field along c.", "Born charges in e, as means over directions: Ba +2.78, Nd +4.08 (principal values +3.74, +3.82 and +4.66), Cu +1.49 (principal values +0.20, +1.77 and +2.51), O1 −2.68 (principal values −2.98, −2.98 and −2.08), O2 −2.44 (principal values −3.10, −2.12 and −2.09).", "Static permittivity, with the ions free and the cell held: 20.8 in the plane of a and b and 20.3 along c, with a mean of 20.6. Of the 16.2 that the ions add to the mean, 3.29 comes from the vibration at 149 cm⁻¹ (kinetic energy 65% Cu, 19% O and 11% Nd), 3.00 from that at 248 cm⁻¹ (70% O and 28% Cu) and 2.68 from that at 104 cm⁻¹ (71% Ba and 13% O). The lowest vibration that adds 0.1 or more is at 93 cm⁻¹ (72% Ba and 25% Nd), and adds 0.76. The polar vibrations' mean frequency, weighted by what each adds and taken over inverse squares, is 159 cm⁻¹.", "Optical vibrations at Γ, without the longitudinal shift, run from 87 to 650 cm⁻¹, and number 51. The lowest one's kinetic energy is 93% Ba, and the highest one's 99% O. With the field that a long polar wave brings, the highest frequency in any direction is 652 cm⁻¹, and that vibration's kinetic energy is 87% O.", "For comparison, the crystal was relaxed again and calculated wholly in PBEsol, with a U of 7 eV on Cu. Its volume there is 1.8% smaller. That gives a mean electronic permittivity of 5.39 and a static one of 23.0, with the lowest vibration at 84 cm⁻¹."]}, "run_times": {"this_calculation": ["Our DFT code, r²SCAN single point, 2 runs (18 atoms, spin-polarised): 8 s (36 k-points) and 18 s (144 k-points) on 4 vCPUs (AMD EPYC).", "Our DFT code, r²SCAN relaxation (18 atoms, 36 k-points, spin-polarised, 5 steps): 15 s on 16 vCPUs (AMD EPYC).", "Our DFT code, r²SCAN single point with band energies, 4 runs (18 atoms, 144 k-points, spin-polarised): from 11 s (bands at 31 k-points) to 32 s (bands at 20 k-points) on 16 vCPUs, summing to 1.8 min.", "Our DFT code, r²SCAN finite-difference Γ-point phonons with their ground state (18 atoms, 54 k-points, spin-polarised): 3.2 min on 16 vCPUs (AMD EPYC).", "Our DFT code, r²SCAN single point with Berry-phase polarisation (18 atoms, 5×5×5 k-mesh, spin-polarised): 50 s on 4 vCPUs (AMD EPYC).", "Our DFT code, r²SCAN single point with Berry-phase polarisation, 13 runs (18 atoms, 5×5×5 k-mesh, spin-polarised): 40 s to 2.4 min each on 16 vCPUs, summing to 18 min.", "Our DFT code, HSE06 single point (18 atoms, 3×3×3 k-mesh, spin-polarised): 59 s on 16 vCPUs (AMD EPYC).", "Our DFT code, HSE06 DFPT permittivity and Born charges with their ground state (18 atoms, 3×3×3 k-mesh, 6×6×6 k-mesh for the field's response in a reduced basis, 2×2×2 k-mesh for the exact exchange in that response, spin-polarised): 29 min on 32 vCPUs (AMD EPYC).", "Our DFT code, PBEsol+U single point, 5 runs (18 atoms, spin-polarised): from 5 s (24 k-points, light settings) to 21 s (144 k-points) on 4 vCPUs (AMD EPYC), summing to 49 s.", "Our DFT code, PBEsol+U search for the lowest filling of the orbitals, 2 runs (18 atoms, 3×3×3 k-mesh, spin-polarised, light settings): 5 to 6 s each on 4 vCPUs (AMD EPYC).", "Our DFT code, PBEsol+U relaxation (18 atoms, 36 k-points, spin-polarised, 7 steps): 51 s on 4 vCPUs (AMD EPYC).", "Our DFT code, PBEsol+U single point with band energies, 3 runs (18 atoms, 144 k-points, spin-polarised): from 11 s (bands at 49 k-points) to 23 s (bands at 22 k-points) on 16 vCPUs, summing to 52 s.", "Our DFT code, PBEsol+U DFPT Γ-point phonons, permittivity and Born charges with their ground state (18 atoms, 54 k-points, 360-point k-mesh for the field's response in a reduced basis, spin-polarised): 5.9 min on 16 vCPUs (AMD EPYC).", "Together these used 24 vCPU-hours."]}}